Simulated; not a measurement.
{"formula": "Rb2Th(AsO4)2", "space_group": "P2_1/c", "property": "electric field gradients and quadrupole couplings", "method": {"name": "r²SCAN", "program": "dft", "known_error": "In our tests on 74 crystals, 83 quadrupole couplings of various elements lay typically 10% from the measured ones, and within 25% four times in five, though small ones can be far off."}, "notes": ["The gradients are for atoms at rest. Vzz is the tensor's principal value of largest size. A coupling is the size of eQVzz/h, for the isotope's tabulated quadrupole moment Q (Stone, IAEA, INDC(NDS)-0833, 2021). A site's number counts its element's sites in the structure's order.", "Spin–orbit coupling is left out, which can move the gradients at and beside Th. In our tests it moved some heavy elements' by next to nothing, and Bi's in Bi₂Se₃ by over half.", "We haven't compared a gradient at Th with measurement, so the known error doesn't cover it.", "The remaining notes are on the crystal's structure and ground state.", "The gap in r²SCAN is typically 20 to 30% too narrow, by our tests."], "caution": "Some of these results are doubtful; see the notes after them.", "structure": {"cell": {"a": 8.052, "b": 11.46, "c": 10.131, "beta": 116.78}, "sites": [["Rb", "4e", 0.1486, 0.1259, 0.0486], ["Rb", "4e", 0.3347, 0.1144, 0.4568], ["Th", "4e", 0.2562, 0.6388, 0.2781], ["As", "4e", 0.0651, 0.6383, 0.8519], ["As", "4e", 0.4626, 0.6325, 0.6336], ["O", "4e", 0.0357, 0.0153, 0.7404], ["O", "4e", 0.0346, 0.2408, 0.2497], ["O", "4e", 0.0654, 0.6423, 0.019], ["O", "4e", 0.2367, 0.6066, 0.5153], ["O", "4e", 0.2829, 0.652, 0.8684], ["O", "4e", 0.4319, 0.02, 0.7494], ["O", "4e", 0.4515, 0.1453, 0.9907], ["O", "4e", 0.488, 0.7422, 0.2287]], "relaxed_in": "r²SCAN", "starting_structure": "a measured one from the Crystallography Open Database"}, "values": {"sites": {"Rb1": {"Vzz_1e21_V_per_m2": -8.21, "asymmetry": 0.33, "isotope": "87Rb", "quadrupole_coupling_size_MHz": 26.5, "highest_NQR_line_MHz": 13.5}, "Rb2": {"Vzz_1e21_V_per_m2": 6.34, "asymmetry": 0.49, "isotope": "87Rb", "quadrupole_coupling_size_MHz": 20.5, "highest_NQR_line_MHz": 10.6}, "Th": {"Vzz_1e21_V_per_m2": -23.2, "asymmetry": 0.99, "isotope": "229Th", "quadrupole_coupling_size_MHz": 1747, "highest_NQR_line_MHz": 463}, "As1": {"Vzz_1e21_V_per_m2": -2.23, "asymmetry": 0.22, "Vzz_axis": "at 42° to its shortest bond (to O)", "isotope": "75As", "quadrupole_coupling_size_MHz": 16.8, "highest_NQR_line_MHz": 8.44}, "As2": {"Vzz_1e21_V_per_m2": 2.19, "asymmetry": 1.0, "isotope": "75As", "quadrupole_coupling_size_MHz": 16.5, "highest_NQR_line_MHz": 9.49}, "O1": {"Vzz_1e21_V_per_m2": 12.8, "asymmetry": 0.1, "isotope": "17O", "quadrupole_coupling_size_MHz": 7.93, "highest_NQR_line_MHz": 2.37}, "O2": {"Vzz_1e21_V_per_m2": 11.7, "asymmetry": 0.13, "isotope": "17O", "quadrupole_coupling_size_MHz": 7.26, "highest_NQR_line_MHz": 2.17}, "O3": {"Vzz_1e21_V_per_m2": 12.5, "asymmetry": 0.2, "isotope": "17O", "quadrupole_coupling_size_MHz": 7.73, "highest_NQR_line_MHz": 2.3}, "O4": {"Vzz_1e21_V_per_m2": 11.7, "asymmetry": 0.17, "isotope": "17O", "quadrupole_coupling_size_MHz": 7.24, "highest_NQR_line_MHz": 2.16}, "O5": {"Vzz_1e21_V_per_m2": 11.4, "asymmetry": 0.19, "isotope": "17O", "quadrupole_coupling_size_MHz": 7.03, "highest_NQR_line_MHz": 2.09}, "O6": {"Vzz_1e21_V_per_m2": 12.6, "asymmetry": 0.08, "isotope": "17O", "quadrupole_coupling_size_MHz": 7.77, "highest_NQR_line_MHz": 2.33}, "O7": {"Vzz_1e21_V_per_m2": 11.5, "asymmetry": 0.09, "isotope": "17O", "quadrupole_coupling_size_MHz": 7.09, "highest_NQR_line_MHz": 2.12}, "O8": {"Vzz_1e21_V_per_m2": 12.7, "asymmetry": 0.17, "isotope": "17O", "quadrupole_coupling_size_MHz": 7.85, "highest_NQR_line_MHz": 2.34}}}, "ground_state": {"method": "r²SCAN", "program": "dft", "energy_above_hull_meV_per_atom": 0, "magnetic_order": "none"}, "notes_on_the_results": {"notes": ["By Löwdin's projections, As1's p orbital along the axis of Vzz holds 0.67 electrons, and the two across it 0.68 each on average; As2's p orbital along the axis of Vzz holds 0.67 electrons, and the two across it 0.67 each on average. These counts move charge from anions to cations, so they compare only between sites with like neighbours, and to about 0.03 electron. In our tests an imbalance of under 0.2 electron followed the gradient poorly.", "Where the asymmetry is near 1, Vzz's sign and axis say little."]}, "run_times": {"this_property": ["r²SCAN single point with electric field gradients (52 atoms, 48 k-points): 33 s on 16 vCPUs (AMD EPYC).", "r²SCAN single point (52 atoms, 48 k-points): 41 s on 16 vCPUs (AMD EPYC).", "Together these used 20 vCPU-minutes."]}}